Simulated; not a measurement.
{"formula": "BiSc6S4", "space_group": "Cmcm", "property": "surface energy and work function", "of": {"face": "(0 0 1)", "termination": "half a plane of Sc, with S at 0.78 Å, Sc at 1.55 Å, S at 2.29 Å and Sc at 2.96 Å beneath it as cut"}, "method": {"name": "r²SCAN on a slab", "program": "dft", "known_error": "In our r²SCAN tests, work functions were 0.2 eV too low on average and up to 0.7 (37 faces of 16 crystals), and five elements' mean surface energies within 21% of measurement; compounds' are untested."}, "notes": ["The surface stress is rough: in our test on one face of a metal, it went from 0.8 to 1.9 N/m with the mesh and the thickness.", "The cut leaves half of one plane on each side, and a face that ends in a whole plane can have very different values.", "The cut breaks 30.4 Sc–Sc (3.55 to 3.68 Å) and 21.7 Sc–S (2.56 to 2.65 Å) bonds per nm², for the two new faces together.", "The slab is bare and stoichiometric. A learned potential (PET-OMat) chose its cut and starting positions, from which r²SCAN relaxed it. A reconstruction may have been missed, and no other thickness was tried.", "The values leave out spin–orbit coupling."], "values": {"surface_energy_J_per_m2": 1.08, "work_function_eV": 2.26, "tensile_surface_stress_averaged_over_directions_N_per_m": 0.2, "outer_atoms_move_out_from_slab_middle_A": {"Sc": -0.34}}, "structure": {"cell": {"a": 3.808, "b": 12.109, "c": 18.783}, "sites": [["Bi", "4c", 0, 0.1655, 0.25], ["Sc", "4a", 0, 0, 0], ["Sc", "4c", 0, 0.8523, 0.25], ["Sc", "8f", 0, 0.274, 0.0825], ["Sc", "8f", 0, 0.4644, 0.6578], ["S", "8f", 0, 0.0942, 0.6218], ["S", "8f", 0, 0.3625, 0.5414]], "relaxed_in": "r²SCAN", "starting_structure": "a calculated one from the Alexandria database", "slab": {"atoms": 44, "thickness_A": 18.8, "surface_cell": {"a": 6.35, "b": 7.62, "gamma": 107.5}}}, "ground_state": {"method": "r²SCAN", "program": "dft", "energy_above_hull_meV_per_atom": 17, "magnetic_order": "none"}, "notes_on_the_results": {"notes": ["Another cut of this face gives 1.13 J/m², as the mean of its two sides."]}, "run_times": {"this_property": ["The learned potential PET-OMat, first guess at the structure, which DFT may not use (22 atoms): 12 s on 4 vCPUs (AMD EPYC).", "The learned potential PET-OMat, screening and relaxations of candidate slabs, 4 runs: from 17 s (at most 112 atoms) to 5.4 min (at most 112 atoms, 13 faces) on 16 vCPUs (AMD EPYC), summing to 8.4 min.", "r²SCAN relaxation in a fixed cell, 4 runs (cell with vacuum): from 70 s (44 atoms, 30 k-points, 5 steps) to 2.8 min (132 atoms, 6 k-points, 6 steps) on 16 vCPUs (AMD EPYC), summing to 7.1 min.", "r²SCAN single point, 8 runs: from 34 s (22 atoms, 504 k-points) to 1.8 min (44 atoms, 72 k-points, cell with vacuum) on 16 vCPUs (AMD EPYC), summing to 11 min.", "Together these used 7.1 vCPU-hours.", "These runs were for 4 cuts of its faces together."]}}